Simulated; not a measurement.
{"formula": "MgCd3O4", "space_group": "P-43m", "property": "point defect", "of": {"defect": "N on O's site"}, "method": {"name": "r²SCAN supercell at one k-point, searched from several starting structures in PBEsol, relaxed in VASP, given its energies by single points in our DFT code, corrected for its size, and set against HSE06's band edges", "program": "VASP 6.6.1 for the supercells' structures, with our DFT code for their energies, our DFT code for the band edges and the permittivity, our DFT code for the search for higher spins, and pydefect 0.10.1 for the correction", "known_error": "Twenty-four acceptors' levels were 0.26 eV from measured ones on average, and mostly too deep; formation energies were 0.5 eV off for Schottky and Frenkel pairs, nearly all in halides, and a like calculation of neutral oxygen vacancies was 0.8 eV off. All those tests but the oxygen vacancies' had VASP's energies for the supercells, and not our DFT code's. For those energies the cells weren't relaxed again in our DFT code, which would usually change the energies only slightly."}, "notes": ["The remaining notes are on the crystal's structure and ground state.", "The gap of an oxide of Zn, Cd, In or tetravalent Sn in r²SCAN is often half the real one."], "caution": "Some of these results are doubtful; see the notes after them.", "structure": {"cell": {"a": 4.938}, "sites": [["Mg", "1a", 0, 0, 0], ["Cd", "3c", 0, 0.5, 0.5], ["O", "4e", 0.2315, 0.2315, 0.2315]], "relaxed_in": "r²SCAN", "starting_structure": "a calculated one from the Alexandria database"}, "values": {"host_band_gap_eV": 1.83, "stable_charges": null, "transition_levels": [{"charges": "+3/+1", "above_valence_band_eV": null, "below_conduction_band_eV": null}, {"charges": "+1/0", "above_valence_band_eV": null, "below_conduction_band_eV": null}], "formation_energy_with_fermi_level_at_valence_band_top_eV": {"+3": null, "+2": null, "+1": null, "0": 3.46, "-1": 5.29}, "formation_energy_with_fermi_level_in_mid_gap_eV": null, "growth_for_these_energies": {"favours_the_defect": "most", "chemical_potentials_from_elements_at_0_K_eV": {"N": -1.03, "O": -2.51}, "in_equilibrium_with": ["the phases into which the crystal would decompose, in its place", "elemental Cd", "N₂ gas at 1000 K and 1 bar", "solid CdO from the Materials Project"]}, "unpaired_electrons": {"+3": null, "+1": null, "0": 1}}, "ground_state": {"method": "r²SCAN", "program": "our DFT code", "energy_above_hull_meV_per_atom": 110, "magnetic_order": "none"}, "notes_on_the_results": {"notes": ["Charges from +3 to −1 were calculated, in a supercell of 64 atoms whose images lie 9.9 Å apart. There, at one mean-value k-point, away from Γ, VASP relaxed 18 defect structures with PBEsol, and then, with r²SCAN, the best at each charge that the defect held. A relaxation stops, often at its first step in the second functional, once it is predicted to gain under 4 meV more in the first or 8 meV in the second, and that gain is counted. One that runs out of steps may have up to 50 meV left. The size correction (after Kumagai and Oba) uses a static permittivity of 9.4.", "Aligned by the mean electrostatic potential, HSE06's valence-band top lies 0.70 eV below r²SCAN's, and its conduction-band bottom 0.27 eV above r²SCAN's, whose gap is 0.85 eV with the supercell's settings. Unless it is said below, a deep level stays put while those edges move, so its depth changes by that edge's shift.", "The formation energies and levels are from single points in our DFT code with r²SCAN, at the same k-point, on the structures that VASP relaxed: the perfect cell's and the defect's at charges of +3, +2, +1, 0 and −1. The elements' energies are our DFT code's too, as the chemical potentials are. The structures, the spins and the orbitals that decide which states count are VASP's. So are r²SCAN's own gap and band edges above.", "At a charge of 0, with one unpaired electron and 63% of the atoms' spin on one N, it has 1 Mg at 2.05 Å and 3 Cd at 2.18 to 2.23 Å, where O had 1 Mg at 1.98 Å and 3 Cd at 2.20 Å. At a charge of +1, with two unpaired electrons and 56% of the atoms' spin on one N, it has 1 Mg at 2.09 Å and 3 Cd at 2.26 Å, where O had 1 Mg at 1.98 Å and 3 Cd at 2.20 Å. At a charge of +3, with two unpaired electrons and 86% of the atoms' spin on one N and one O, it has 1 O at 1.27 Å, where O had 1 Mg at 1.98 Å and 3 Cd at 2.20 Å (of which 1 Mg is now 2.22 Å away and 3 Cd are now 2.45 to 3.45 Å away), and lies 0.9 Å off the site, and one O atom has moved 1.1 Å towards the defect's site.", "These energies put the crystal 110 meV per atom above its competing phases of other formulas, so it is taken as level with them, which narrows the chemical potentials' range or fixes them.", "Where a closed shell's last filled and first empty orbitals lay close in energy and were at least partly localised, our DFT code relaxed it in r²SCAN both without spin and as a triplet. For the charge of +3, where they lay 0.23 eV apart, the triplet was then relaxed in VASP too, and there it lies 0.74 eV lower than the closed shell, and so takes its place. No state with opposed spins and no net moment was sought.", "This method gives each carrier all of its band edge's move from r²SCAN to HSE06, or none of it, though a carrier may really take a part. Carriers that several atoms near the defect share are given none, which may leave the calculated state too low at a charge of +1. So the energy at a charge of +1 turns on that, and isn't settled. That leaves the list of stable charges and the levels (+3/+1) and (+1/0) unsettled.", "N₂ and O₂ are taken as no richer than at 1000 K and 1 bar, and all else is at 0 K. No growth is in equilibrium with so unstable a crystal. Its own atoms' chemical potentials are on average 0.11 eV higher than those that are used, and one element's may be many times that, which would shift the formation energies, but not the levels.", "The size correction reaches 1.7 eV, so the energy at a charge of +3 is less sure. Each charge's spin was chosen at a k-point that splits degenerate levels, and in PBEsol unless another came close there or a triplet was run as above, so a higher one may be the true one. Only the nearest neighbours are listed, so longer bonds may be left out.", "With two or more holes, this defect may have a lower structure than the search found, since the atoms around it can then bond or move in more ways than were tried. So the values that this is likeliest to change aren't given, and the others are for the structures that were found.", "The remaining notes are on the crystal's structure and ground state.", "Another structure of this formula, one built by analogy with a form of CaCd₃O₄, in space group Cmmm, lies 49 meV per atom below the crystal."]}, "run_times": {"this_property": ["Our DFT code, r²SCAN single point, 7 runs: from 4 s (8 atoms, 5×5×5 k-mesh) to 81 s (64 atoms, 1 k-point, spin-polarised, charged cell) on 4 vCPUs, summing to 5.2 min.", "Our DFT code, HSE06 single point (8 atoms, 128 k-points): 15 s on 16 vCPUs (AMD EPYC).", "Our DFT code, HSE06 single point with band energies (8 atoms, 128 k-points, bands at 1 k-point): 24 s on 16 vCPUs (AMD EPYC).", "Our DFT code, r²SCAN single point with band energies (8 atoms, 256 k-points, bands at 4 k-points): 8 s on 4 vCPUs (AMD EPYC).", "Our DFT code, r²SCAN DFPT Γ-point phonons, permittivity and Born charges with their ground state (8 atoms, 256 k-points, further k-points of its own for the field's response): 47 s on 16 vCPUs (AMD EPYC).", "pydefect, finite-size charge corrections, 22 runs: 2 to 4 s each on 4 vCPUs, summing to 48 s.", "Our DFT code, r²SCAN relaxation of a supercell's atoms, to compare its spins, 2 runs (64 atoms, 1 k-point): 57 s (2 steps) and 3.5 min (spin-polarised, 4 steps) on 4 vCPUs (Intel Xeon).", "Its runs, timed or not, include those on the perfect crystal, and any on an element, but not those behind its hull of competing phases."]}}